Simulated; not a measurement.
{"formula": "CdSe", "space_group": "P6_3mc", "property": "point defect", "of": {"defect": "Zr on Cd's site"}, "method": {"name": "DD-RSH-CAM supercell at one k-point, with the atoms relaxed from where r²SCAN+rVV10 left them after a search in PBEsol, and corrected for its size, with r²SCAN+rVV10's changes of energy in a larger supercell of 96 atoms", "program": "VASP 6.6.1, with our DFT code for the band gap and the permittivities, and pydefect 0.10.1 for the correction", "known_error": "Only four levels of V to Ni in semiconductors were checked, which were 0.5 eV from measured ones on average and up to 1.2; those tests had no larger supercell, no relaxation in the hybrid and no 4d or 5d guest. This method failed a later check on impurities of many sorts, though it would have passed without the cases in Ge. It missed 6 of 24 measured levels, and we allowed at most a fifth. With each missed one put at a band edge, it was off by 19% of the gap on average, and a guess of mid-gap by 28%. That leaves out 82 more, which it hadn't settled or hadn't been run for. Of the 17 in hosts other than Ge it missed 3, and was off by 14%, against that guess's 25%."}, "notes": ["Charges from +2 to 0 were calculated, in a supercell of 48 atoms whose images lie 11.1 Å apart. There, at one mean-value k-point, away from Γ, VASP relaxed eleven defect structures with PBEsol, and then, with r²SCAN+rVV10, the best at each charge that the defect held. A relaxation stops, often at its first step in the second functional, once it is predicted to gain under 4 meV more in the first or 8 meV in the second, and that gain is counted. One that runs out of steps may have up to 50 meV left. The size correction (after Kumagai and Oba) uses a static permittivity of 9.4 to 9.9 by axis.", "Where Zr has a partly filled d or f shell, its levels are less sure, since its starting structures and spins come from semilocal functionals, and a hybrid too can misplace such a shell.", "Each charge's spin was chosen at a k-point that splits degenerate levels, and in PBEsol unless another came close there, so a higher one may be the true one. Only the nearest neighbours are listed, so longer bonds may be left out."], "caution": "Some of these results are doubtful; see the notes after them.", "values": {"host_band_gap_eV": 2.1, "stable_charges": [2, 1, 0], "further_charges_may_be_stable": true, "transition_levels": [{"charges": "+2/+1", "above_valence_band_eV": 1.75, "below_conduction_band_eV": 0.36}, {"charges": "+1/0", "above_valence_band_eV": null, "below_conduction_band_eV": null}], "capture_of_a_carrier": {"charge_before": 1, "captures": "hole", "zero_phonon_line_eV": 1.75, "relaxation_energy_eV": 0.37, "mean_phonon_energy_meV": 24, "huang_rhys_factor": 15.3, "classical_barrier_to_nonradiative_capture_eV": 1.27, "emission_peak_if_radiative_eV": 1.38, "emission_width_at_300_K_eV": 0.34}}, "structure": {"cell": {"a": 4.317, "c": 7.042}, "sites": [["Cd", "2b", "1/3", "2/3", 0], ["Se", "2b", "1/3", "2/3", 0.3757]], "relaxed_in": "r²SCAN+rVV10", "starting_structure": "a measured one from the Crystallography Open Database"}, "ground_state": {"method": "r²SCAN+rVV10", "program": "our DFT code", "energy_above_hull_meV_per_atom": 0, "magnetic_order": "none"}, "notes_on_the_results": {"notes": ["VASP then relaxed the perfect cell and three of the defect's structures in DD-RSH-CAM, on the same lattice but without dispersion forces. The perfect cell's atoms hardly moved. The valence-band top is the perfect cell's highest level, moved by r²SCAN's step from its k-point to the true top, and the gap of 2.1 eV is DD-RSH-CAM's by our DFT code. DD-RSH-CAM's share of exact exchange falls from 100% at short range to 16% at long range, which is the inverse of the crystal's electronic permittivity, and is half way between at 0.4 Å.", "With r²SCAN+rVV10, VASP also relaxed the states that are stable or nearly so in a larger supercell, of 96 atoms whose images lie 14.1 Å apart, and corrected them likewise. That changed their energies by +0.01 eV at +2 and +0.01 eV at +1. DD-RSH-CAM wasn't run in that cell, and its energies at those charges are given the same changes.", "As the Fermi level rises through the gap, the defect's charge goes from +2 to +1, then 0. (+2/+1) lies 1.75 eV above the valence-band top and 0.36 eV below the conduction-band bottom. (+1/0) isn't settled: at a charge of 0, a further electron may well be held like the one before it, but this method can't show by how much. It isn't known whether the defect can turn negative.", "Counting from the valence-band top, the study from r²SCAN+rVV10's energies, in HSE06's gap of 1.6 eV, has (+2/+1) at 1.46 eV; (+1/0) not settled. That puts (+2/+1) 0.12 eV below HSE06's conduction-band bottom. That study's energy at a charge of +1 isn't plain r²SCAN's, whose self-interaction tends to spread a carrier. The trapped electron's energy is taken from its orbital, as calculated in the same structure without that carrier.", "At a charge of +2, it has 4 Se at 2.54 Å, where Cd had 4 Se at 2.64 Å. At a charge of +1, with one unpaired electron and 88% of the atoms' spin on one Zr, it has 4 Se at 2.61 Å, where Cd had 4 Se at 2.64 Å.", "The defect's own relaxation in DD-RSH-CAM gained 0.01 eV at +2 and 0.02 eV at +1.", "At a charge of +1 the defect can capture a hole from the valence-band top, which frees 1.75 eV. The atoms then move, by 2.2 amu^½ Å in mass-weighted distance, and give 0.37 eV to phonons, so the emission peaks at 1.38 eV. Of that relaxation, 0.14 eV is the correction for the cell's size, mostly for the ions' polarisation beyond it. The motion and its forces are only those within the cell. By the forces that set off that motion, the phonons' mean energy is 24 meV, and so the Huang–Rhys factor is 15. That makes the band 0.22 eV wide at half its height in the cold, and 0.34 eV at 300 K. The two states' parabolas cross 1.3 eV up, which is the classical barrier to capture without light. Any error in DD-RSH-CAM's gap passes into these energies. Stiff modes rule the phonons' mean energy, so the Huang–Rhys factor is a lower bound. This isn't the light of a transition within Zr's own d or f shells, which wasn't calculated. This hybrid's light wasn't checked against measurement.", "The functionals r²SCAN+rVV10, HSE06 and DD-RSH-CAM agree that this defect can turn positive (a donor level), and that it is stable at a charge of +2, +1 and 0. A level counts here however deep it is, and needn't dope the crystal. Further charges may be stable in each. The one level that can be compared is (+2/+1): r²SCAN+rVV10, HSE06 and DD-RSH-CAM put it 92%, 93% and 83% of the way up their gaps, and differ by 10% of the gap. Levels that aren't settled in r²SCAN+rVV10, HSE06 or DD-RSH-CAM are left out of this comparison, and the functionals may differ more on those. These results aren't independent: each hybrid starts from r²SCAN+rVV10's structures and spins and tries no other charge, and r²SCAN+rVV10 takes HSE06's band edges.", "Across a series of dopants on Cd's site in this crystal, r²SCAN+rVV10, HSE06 and DD-RSH-CAM agree on the trend of the levels that all three give as values. Among 6 dopants, 11 pairs of those levels have the same charges and lie at least 5% of the gap apart in some functional, and all three put 11 of these pairs in the same order. That leaves out any level that one of them doesn't settle, on which they may agree less. On whether a dopant can turn positive, negative, both or neither anywhere in the gap, they agree for 6 of the 6 whose stable charges all three give.", "The remaining notes are on the crystal's structure and ground state.", "At its size, the gap in r²SCAN+rVV10 is typically 20 to 40% too narrow, by our tests, and can be under half the real one."]}, "run_times": {"this_property": ["Our DFT code, r²SCAN DFPT permittivity and Born charges with their ground state (4 atoms, 245 k-points, 700-point k-mesh for the density and further k-points of its own for the field's response): 73 s on 4 vCPUs (AMD EPYC).", "Our DFT code, RPA@r²SCAN dielectric matrix at one q-point with its ground state (4 atoms, 2×2×2 k-mesh, 1,020 empty bands, 150 eV screening cutoff): 9 s on 16 vCPUs (AMD EPYC).", "Our DFT code, DD-RSH-CAM single point (4 atoms, 196 k-points): 21 s on 16 vCPUs (AMD EPYC).", "Our DFT code, r²SCAN single point, 2 runs (4 atoms): 6 s (108 k-points) and 7 s (486 k-points) on 4 vCPUs (AMD EPYC).", "Our DFT code, r²SCAN single point with band energies, 3 runs (4 atoms): from 5 s (108 k-points, bands at 3 k-points) to 8 s (108 k-points, bands at 64 k-points) on 4 vCPUs (AMD EPYC), summing to 20 s.", "Our DFT code, HSE06 single point (4 atoms, 196 k-points): 13 s on 16 vCPUs (AMD EPYC).", "Our DFT code, r²SCAN DFPT Γ-point phonons, permittivity and Born charges with their ground state (4 atoms, 245 k-points, 700-point k-mesh for the density and further k-points of its own for the field's response): 83 s on 4 vCPUs (AMD EPYC).", "pydefect, finite-size charge corrections, 21 runs: 1 to 4 s each on 4 vCPUs (AMD EPYC), summing to 47 s.", "Its runs, timed or not, include those on the perfect crystal, and the semilocal search for the defect's structures."]}}